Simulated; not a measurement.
{"what": "Modifying a surface, as before an etch: added N, on bare InP(110)", "coverage": "12 N atoms in the cell, which is 8.2 per nm², or 2 for each (1×1) cell of the unreconstructed face", "series": "The coverage changes, through 2, 4, 6, 12, 18 and 24 in the cell.", "method": "Plane-wave PAW DFT in our DFT code, with a smooth cutoff centred on 570 eV, a Γ-centred 3×3 mesh, a dipole correction, and Gaussian smearing of 0.02 eV, extrapolated to zero. Slabs and gases were relaxed in r²SCAN+rVV10. RPBE, rev-vdW-DF2 and HSE06 are single points on the r²SCAN+rVV10 structures and lattice, and of those only rev-vdW-DF2 has dispersion. The cell keeps the untreated lattice, so a modified layer can be strained. Energies have no zero-point, thermal or spin–orbit terms, and none is a barrier. Each slab's energy had a search for lower electronic states, spin-polarised ones included (a lighter one in HSE06). Each gas is the lowest of a few shapes, in each functional's own lowest spin, which needn't be the measured ground state.", "starting_surface": "In₃₀P₃₀, over 147.0 Å². The slab was cut from the bulk crystal, with 5 atomic layers and a bare, relaxed back. The lowest 2 are held.", "search": "Basin hopping with short anneals, on the learned potentials PET-MAD-XS and PET-MAD-S (1.6), which have no spin, tried 12,609 structures, with the added atoms on the surface, in its bonds and beneath it. From the lowest, 200 more were tried on another learned potential. The lowest structures at a neighbouring coverage (after a further search) and with other added elements were also tried here, first on a learned potential. The structure shown was missed by this coverage's own search, and found by a further search from a neighbouring coverage's lowest. The surface's own atoms could move, but none was added or lost. A structure didn't count if a molecule had come off, if two like added atoms had bonded, if one lay among the held atoms, or if it stood over 6 Å above the starting top. DFT calculated 24 of them and relaxed 11, with PET-MAD-S choosing the optimiser's steps. The lowest in this cell needn't be the real surface's form, nor one that it can reach.", "known_errors": "This kind's check against measurements passed for structures, and missed for energies and levels. In r²SCAN+rVV10, 25 bond lengths of adatoms on metals, Si and Ge were off by a mean 1.3% (0.03 Å), and the commonest site was right in all 30 layers, though for I on Ni(100) the lowest structure was a rebuilt one, and not the measured overlayer. It overbound H, O, Cl and I on metals by a mean 12% of the bond to the free atom (0.41 eV in 14 cases, against a mark of 8%), and by 28% in the four with a halogen. On those 14, rev-vdW-DF2 erred by 12% and RPBE by 5%. They take the lowest calculated coverage, which can be below the measured one. In r²SCAN+rVV10, eight changes of a work function, ionisation energy or electron affinity were off by a mean 38% (0.51 eV, against a mark of 25%), and 11 of 12 measured signs were right. The largest error was 87% (2.6 eV), for O on diamond, where the search found a rebuilt layer that the real surface needn't have. No binding energy was checked on a semiconductor. Against nine measured enthalpies of reactions among main-group gases, the bare electronic energies were off by a mean 2% (0.16 eV) in r²SCAN+rVV10, 8% in RPBE, 5% in rev-vdW-DF2 and 2% in HSE06. Against four of tungsten's fluorides, which also lack spin–orbit coupling, r²SCAN+rVV10 overbound by a mean 7% (0.9 eV). Removal energies haven't been checked against measurements, and aren't etch rates. They can jump by several eV between coverages, with how well the hole heals. Of about 1,600 whose remaining atoms another calculation also reached, a fifth were over 10% lower with the rest in its lowest known form. RPBE's removal energies can be far below the others'. In one test each on Si, TiN and HfO₂, relaxing the slabs in RPBE at its own volume raised them by 1, 5 and 19% (up to 0.65 eV), which closed under a fifth of that difference. A second search, twice as hard and from another seed, ended over 0.05 eV a cell above or below the first in 3 of 78 plain overlayers, and in 33 of 76 rebuilt layers. Those 33 differed by a median 3% of the mean reaction energy (0.04 eV), and four by over 10%. On the same structures and one k-point, VASP differed from our DFT code by a mean 0.7% in both 173 reaction energies (0.01 eV) and 100 removal energies (0.03 eV). Lower structures can still have been missed. A rebuilt layer's shift of levels depends on the structure that its search ended in, which all the methods share. In 76 such layers a second search moved it by a mean 22% (0.24 eV) in r²SCAN+rVV10, and by up to 2 eV, with a change of sign. It moved 78 plain overlayers' shifts by a mean 4%, and seven of those by 0.05 to 0.5 eV.", "lowest_structure_in_r²SCAN+rVV10": "Back bonds broken in the cell: 22. Added atoms that lie beneath a neighbour: 11. Atoms other than H, N, O, S and halogens that lie over 1.2 Å from the starting places that they best match: 3 In (up to 4.1 Å; 1 lifted by over 1.5 Å, and at most 1.7) and 6 P (up to 4.7 Å). With so many moved, another matching of the atoms could give far fewer broken and new bonds. New bonds among the surface's own atoms: 5 In–In, 2 In–P and 1 P–P.", "reaction_energies_eV (negative is downhill)": [{"reaction": "1/2 N₂(g) → N(surface)", "mean_from_the_starting_surface": {"r²SCAN+rVV10": -0.11, "RPBE": 0.37, "rev-vdW-DF2": -0.05, "HSE06": 0.09}, "methods_on_its_sign": "they disagree, though the two with dispersion agree", "mean_from_6_to_12_in_the_cell": {"r²SCAN+rVV10": -0.28, "RPBE": 0.22, "rev-vdW-DF2": -0.21, "HSE06": -0.12}}, {"reaction": "N(g) → N(surface)", "mean_from_the_starting_surface": {"r²SCAN+rVV10": -4.91, "RPBE": -4.69, "rev-vdW-DF2": -5.21, "HSE06": -4.81}, "methods_on_its_sign": "they agree"}, {"reaction": "NH₃(g) → N(surface) + 3/2 H₂(g)", "mean_from_the_starting_surface": {"r²SCAN+rVV10": 0.88, "RPBE": 1.18, "rev-vdW-DF2": 0.79, "HSE06": 1.2}, "methods_on_its_sign": "they agree"}], "taking_off_an_atom": {"about": "The energy to take one atom of the surface into the gas, alone or with ligands from within 5 Å. PET-MAD-S ranked up to 12 unlike atoms that have enough within that reach, mostly with only their own and the nearest others, and DFT relaxed what the easiest of those left behind. That had no further search, so each value is an upper bound on its reaction's energy in this cell. A lone atom was taken from a modified site. Bonds and moves are net changes, since a like atom can drop into the hole. Only these products were tried.", "from_this_surface": [{"leaves_as": "In(g)", "its_unpaired_electrons_in_r²SCAN+rVV10": 1, "energy_eV": {"r²SCAN+rVV10": 2.99, "RPBE": 1.85, "rev-vdW-DF2": 2.65, "HSE06": 2.56}, "methods_on_the_sign": "they agree", "bonds_cut": {"In–In": 1, "In–N": 2}, "net_bonds_gained_by_the_rest": {"In–N": 1, "In–P": -2}, "atoms_tried": 4, "largest_move_of_the_rest_Å": 1.71}], "from_the_starting_surface": [{"leaves_as": "In(g)", "its_unpaired_electrons_in_r²SCAN+rVV10": 1, "energy_eV": {"r²SCAN+rVV10": 5.54, "RPBE": 4.17, "rev-vdW-DF2": 4.62, "HSE06": 5.3}, "methods_on_the_sign": "they agree", "bonds_cut": {"In–P": 3}, "net_bonds_gained_by_the_rest": {"P–P": 2, "In–P": -2}, "atoms_tried": 2, "largest_move_of_the_rest_Å": 1.55, "with_the_rest_in_its_lowest_known_form": {"about": "Another calculation reached a lower structure of the remaining atoms, by taking InO off the surface with added O (1 in the cell). Getting there from this one may take several hops, which weren't calculated.", "energy_eV": {"r²SCAN+rVV10": 5.02, "RPBE": 3.9, "rev-vdW-DF2": 4.41, "HSE06": 4.75}}}]}, "the_modified_layer": {"about": "All in r²SCAN+rVV10, as means over each group. For the surface's own atoms, two numbers are the values before and after the modification. Bonds are judged by distance. A back bond joins two of the starting surface's atoms, other than H and terminal groups, and counts as broken once it's 25% longer or another atom has gone into it. ICOHP (more negative for a stronger covalent bond, and not a bond energy) and the bond order ICOBI come from our DFT code's own, still provisional projection, and compare only between bonds of the same elements. Bader's charges are left out where their basins are in doubt. Löwdin's depend on the projection, and show only trends.", "added_atoms": [{"atoms": "7 N, bonded to 1 In and 2 P, with at least one of those over 0.6 Å above it", "height_over_those_Å": 0.14, "Bader_charge_e": -2.08, "Löwdin_charge_e": -0.91, "N–In": {"length_Å": 2.256, "range_Å": [2.17, 2.32], "ICOHP_eV": -3.35, "ICOBI": 0.47}, "N–P": {"length_Å": 1.666, "range_Å": [1.62, 1.73], "ICOHP_eV": -9.44, "ICOBI": 0.9}}, {"atoms": "2 N, bonded to 2 In and 1 P, with at least one of those over 0.6 Å above it", "height_over_those_Å": 0.07, "Bader_charge_e": -1.89, "Löwdin_charge_e": -0.93, "N–In": {"length_Å": 2.183, "range_Å": [2.07, 2.36], "ICOHP_eV": -4.31, "ICOBI": 0.64}, "N–P": {"length_Å": 1.601, "ICOHP_eV": -11.45, "ICOBI": 1.09}}, {"atoms": "1 N, bonded to 3 In and 1 P, with at least one of those over 0.6 Å above it", "height_over_those_Å": -0.07, "Bader_charge_e": -1.84, "Löwdin_charge_e": -0.9, "N–In": {"length_Å": 2.32, "range_Å": [2.2, 2.44], "ICOHP_eV": -3.24, "ICOBI": 0.51}, "N–P": {"length_Å": 1.676, "ICOHP_eV": -9.55, "ICOBI": 0.9}}, {"atoms": "1 N, bonded to 1 In and 2 P", "height_over_those_Å": 0.72, "Bader_charge_e": -2.09, "Löwdin_charge_e": -0.91, "N–P": {"length_Å": 1.675, "ICOHP_eV": -9.12, "ICOBI": 0.85}, "N–In": {"length_Å": 2.346, "ICOHP_eV": -2.85, "ICOBI": 0.47}}, {"atoms": "1 N, bonded to 3 P, with at least one of those over 0.6 Å above it", "height_over_those_Å": -0.45, "Bader_charge_e": -2.07, "Löwdin_charge_e": -0.81, "N–P": {"length_Å": 1.765, "ICOHP_eV": -7.49, "ICOBI": 0.8}}], "lowest_and_highest_added_atom_over_the_starting_top_Å": [-2.62, 0.94], "mean_distance_to_the_nearest_like_added_atom_Å": {"N": 2.59}, "the_surface's_atoms": [{"atoms": "4 In, bonded to 1 N of the added atoms", "rise_Å": 0.06, "Bader_charge_e": [0.92, 1.1], "change_of_Löwdin_charge_e": 0.17, "back_bonds_an_atom": {"before": 3.8, "kept": 2.5, "broken": 1.2, "new": {"In": 0.2}}, "kept_back_bonds": {"to": "P", "length_Å": [2.554, 2.568], "ICOHP_eV": [-4.45, -4.42], "ICOBI": [0.792, 0.779]}}, {"atoms": "3 In, bonded to 2 N of the added atoms", "rise_Å": 0.15, "Bader_charge_e": [0.91, 1.12], "change_of_Löwdin_charge_e": 0.27, "back_bonds_an_atom": {"before": 3.7, "kept": 1.3, "broken": 2.3, "new": {"P": 0.3, "In": 0.3}}, "kept_back_bonds": {"to": "P", "length_Å": [2.568, 2.552], "ICOHP_eV": [-4.31, -4.56], "ICOBI": [0.746, 0.784]}}, {"atoms": "1 lifted In, bonded to 2 N of the added atoms", "rise_Å": 1.75, "Bader_charge_e": [0.87, 0.73], "change_of_Löwdin_charge_e": 0.07, "back_bonds_an_atom": {"before": 3.0, "kept": 0.0, "broken": 3.0, "new": {"In": 1.0}}}, {"atoms": "1 In, bonded to 3 N of the added atoms", "rise_Å": -0.23, "Bader_charge_e": [0.93, 1.35], "change_of_Löwdin_charge_e": 0.37, "back_bonds_an_atom": {"before": 4.0, "kept": 2.0, "broken": 2.0}, "kept_back_bonds": {"to": "P", "length_Å": [2.568, 2.55], "ICOHP_eV": [-4.31, -4.53], "ICOBI": [0.747, 0.759]}}, {"atoms": "3 P, bonded to 2 N of the added atoms", "rise_Å": 0.41, "Bader_charge_e": [-0.82, 1.35], "change_of_Löwdin_charge_e": 0.99, "back_bonds_an_atom": {"before": 3.0, "kept": 0.3, "broken": 2.7, "new": {"P": 0.7}}, "kept_back_bonds": {"to": "In", "length_Å": [2.509, 2.766], "ICOHP_eV": [-5.07, -3.46], "ICOBI": [0.967, 0.748]}}, {"atoms": "4 P, bonded to 4 N of the added atoms", "rise_Å": 0.52, "Bader_charge_e": [-0.89, 3.55], "change_of_Löwdin_charge_e": 2.08, "back_bonds_an_atom": {"before": 3.5, "kept": 0.0, "broken": 3.5}}], "broken_back_bonds_in_the_cell": 22}, "levels_eV": {"about": "The edges are the highest filled and lowest empty levels on the mesh, from the vacuum over the top face. The whole slab's are often states of its untreated back, so the upper half's take only levels with a third or more of their weight above about the starting slab's middle, and can jump by 1 eV or more as a level crosses that share. They are a thin slab's, which may be surface states, and aren't the bulk's ionisation energy or electron affinity.", "edges": {"r²SCAN+rVV10": {"before": {"whole_slab": [-5.41, -4.01], "upper_half": [-5.41, -4.01]}, "after": {"whole_slab": [-4.77, -3.84], "upper_half": [-4.77, -3.84]}}, "HSE06": {"before": {"whole_slab": [-5.6, -3.83], "upper_half": [-5.6, -3.83]}, "after": {"whole_slab": [-4.93, -3.64], "upper_half": [-4.93, -3.64]}}}, "rise_of_the_vacuum_level_over_the_held_atoms'_potential": {"r²SCAN+rVV10": -0.19, "RPBE": -0.21, "rev-vdW-DF2": -0.18, "HSE06": -0.21}}, "other_structures": {"others_that_r²SCAN+rVV10_relaxed_to_within_0.01_to_0.2_eV_a_cell": 1, "some_with_other_sites_or_bonds (which needn't be the next lowest)": [{"r²SCAN+rVV10_energy_above_this_one_eV_a_cell": 0.19, "added_atoms": "4 N bonded to 2 In and 1 P, with at least one of those over 0.6 Å above it; 3 N bonded to 1 In and 2 P, with at least one of those over 0.6 Å above it; 3 N bonded to 2 P; 1 N bonded to 1 In and 2 P; 1 N bonded to 3 P, with at least one of those over 0.6 Å above it. Broken bonds of the surface's own: 20. New ones: 3."}, {"r²SCAN+rVV10_energy_above_this_one_eV_a_cell": 0.97, "added_atoms": "3 N bonded to 2 In and 1 P; 3 N bonded to 2 In and 1 P, with at least one of those over 0.6 Å above it; 2 N bonded to 2 P; 2 N bonded to 2 P, with at least one of those over 0.6 Å above it; 1 N bonded to 1 In and 2 P, with at least one of those over 0.6 Å above it; 1 N bonded to 2 In and 2 P, with at least one of those over 0.6 Å above it. Broken bonds of the surface's own: 17. New ones: 1."}, {"r²SCAN+rVV10_energy_above_this_one_eV_a_cell": 1.16, "added_atoms": "4 N bonded to 2 P; 3 N bonded to 2 In and 1 P; 3 N bonded to 2 In and 1 P, with at least one of those over 0.6 Å above it; 1 N bonded to 2 In and 2 P, with at least one of those over 0.6 Å above it; 1 N bonded to 2 P, with at least one of those over 0.6 Å above it. Broken bonds of the surface's own: 17. New ones: 1."}]}, "structure": {"about": "Relaxed in r²SCAN+rVV10, in Cartesian Å, and without its 24 deepest atoms.", "cell": [[12.486, 0.0, 0.0], [0.0, 11.772, 0.0], [0.0, 0.0, 28.0]], "added": ["N 12.45 8.05 11.72", "N 0.82 10.45 10.77", "N 2.35 7.27 10.62", "N 12.42 5.76 10.53", "N 1.53 3.63 10.37", "N 10.72 9.81 10.37", "N 11.36 3.34 10.24", "N 11.51 0.59 10.22", "N 1.56 1.12 9.77", "N 0.20 8.23 9.33", "N 0.40 10.94 8.21", "N 0.13 4.30 8.16"], "others": ["In 10.69 6.50 11.88", "In 2.81 9.46 11.37", "P 11.59 2.01 11.27", "P 1.47 2.13 11.18", "In 5.61 10.31 11.12", "P 10.38 11.31 11.12", "P 6.03 7.55 10.61", "P 12.22 9.24 10.59", "P 0.76 7.15 10.52", "In 7.91 0.32 10.16", "In 4.00 6.12 10.09", "In 8.35 6.62 9.97", "P 0.15 4.31 9.84", "P 0.52 11.67 9.64", "In 6.54 2.61 8.72", "In 9.86 8.64 8.67", "P 3.97 10.29 8.64", "P 8.34 4.49 8.52", "P 4.31 4.19 8.51", "In 2.08 2.85 8.31", "P 7.96 10.29 8.31", "In 5.93 8.72 8.25", "In 10.55 3.25 8.23", "In 1.70 9.18 8.07", "In 0.03 5.80 6.55", "In 4.19 11.71 6.50", "P 10.47 7.41 6.45", "In 4.20 5.76 6.45", "P 10.36 1.51 6.41", "In 8.38 5.89 6.39", "P 6.19 1.53 6.38", "In 12.47 0.10 6.38", "P 2.09 7.32 6.37", "In 8.23 0.03 6.35", "P 6.23 7.26 6.26", "P 2.12 1.46 6.24"]}, "run_times": ["r²SCAN+rVV10 relaxation of the starting surface in our DFT code, with other functionals' single points (60 atoms): 1,436 s on 16 vCPUs (AMD EPYC 9755).", "r²SCAN+rVV10 relaxations of a gas in our DFT code, with other functionals' single points, 5 runs (1 to 4 atoms): 29 to 690 s each on 8 vCPUs (AMD EPYC, Intel Xeon).", "relaxations with the treatment undone, on the learned potential PET-MAD-S (1.6): 20 s on 16 vCPUs (AMD EPYC 9755).", "r²SCAN+rVV10 relaxations of the surfaces that products leave behind, in our DFT code, with other functionals' single points (59 atoms): 3,367 s on 16 vCPUs (AMD EPYC).", "HSE06 single points in our DFT code, from r²SCAN+rVV10's states (59 atoms): 3,872 s on 32 vCPUs (AMD EPYC 9755).", "basin hopping on the learned potentials PET-MAD-XS and PET-MAD-S (1.6), 5 runs (72 atoms): 1,148 to 2,545 s each on 16 vCPUs (AMD EPYC, Intel Xeon).", "random changes to structures, with no calculation: 4 s on 4 vCPUs (AMD EPYC).", "relaxations with a learned potential, and not DFT, 4 runs (72 atoms): 2 to 30 s each on one shared H100.", "r²SCAN+rVV10 relaxations of a coverage's candidates in our DFT code, with other functionals' single points, 3 runs (72 atoms): 1,516 to 4,664 s each on 16 vCPUs (AMD EPYC, Intel Xeon 6975P-C, Intel Xeon Platinum 8259CL).", "r²SCAN+rVV10 relaxations of the surfaces that products leave behind, in our DFT code, with other functionals' single points (71 atoms): 2,840 s on 32 vCPUs (AMD EPYC 9755).", "HSE06 single points in our DFT code, from r²SCAN+rVV10's states (72 atoms): 99 s on one H100."]}